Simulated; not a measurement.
{"formula": "SrNiC", "space_group": "P4/nmm", "property": "one free layer's structure and bands, and the energy to peel it off the crystal", "method": {"name": "r²SCAN+rVV10", "program": "dft", "known_error": "Layers with moments or a Hubbard U are all but untested against measurement, and in our tests of r²SCAN+rVV10 on others its exfoliation energies lay within the wide scatter of measurements for three crystals and 35% under the one measurement for a fourth, and of gapless layers only graphene has been compared, whose work function it put 0.3 eV too low."}, "notes": ["The layer's values leave out spin–orbit coupling.", "r²SCAN can give a metal moments that the real one lacks, so the layer's may be false, and so may the bands that it has with them.", "The layer was relaxed with about 14 Å of vacuum between its images, keeping its symmetry, and wasn't tested for distortions or unstable vibrations. Its cell is converged to about 0.3% by its stress, with any steps made between relaxations in fixed cells.", "The space group and the ground state are the bulk crystal's, as are the sizes of the errors in the later notes, though their warnings about the method hold for the layer too."], "caution": "Some of these results are doubtful; see the notes after them.", "values": {"exfoliation_energy_meV_per_Å2": 82.9, "exfoliation_energy_meV_per_atom": 166, "layer_band_gap_eV": 0.0, "layer_states_at_fermi_level_per_eV_per_atom": 0.69, "layer_work_function_eV": 3.34, "layer_magnetic_order": "ferromagnetic", "layer_net_moment_μB_per_formula_unit": 0.64, "layer_thickness_between_outermost_nuclei_Å": 4.98, "layer_strain_when_freed_percent": -0.4, "layer_spacing_in_the_crystal_Å": 8.77, "shortest_contact_between_layers_Å": 4.47}, "structure": {"free_layer": {"layer_group_in_its_standard_setting": "p4/nmm", "cell": {"a": 3.457, "b": 3.457, "gamma": 90.0}, "columns": ["element", "x", "y", "height_Å", "moment_within_its_sphere_μB"], "atoms": [["Sr", 0.5, 0.5, -2.492, -0.07], ["Sr", 0.0, 0.0, 2.492, -0.07], ["Ni", 0.0, 0.5, 0.0, -0.1], ["Ni", 0.5, 0.0, 0.0, -0.1], ["C", 0.0, 0.0, -0.998, -0.01], ["C", 0.5, 0.5, 0.998, -0.01]], "relaxed_in": "r²SCAN+rVV10"}, "bulk_crystal": {"origin_choice": 2, "cell": {"a": 3.472, "c": 8.769}, "sites": [["Sr", "2c", 0.25, 0.25, 0.287], ["Ni", "2a", 0.75, 0.25, 0], ["C", "2c", 0.25, 0.25, 0.8905]], "relaxed_in": "r²SCAN+rVV10", "starting_structure": "a guess, made by putting other elements into a known structure and scaling its cell"}}, "ground_state": {"method": "r²SCAN+rVV10", "program": "dft", "energy_above_hull_meV_per_atom": 248, "magnetic_order": "none"}, "notes_on_the_results": {"notes": ["Those differ slightly, which adds to the error of any difference between the runs, and can by itself fail a check.", "Unlike the crystal, the free layer has moments, from a start with parallel spins, which alone was tried.", "The shortest contact between the crystal's layers is Sr–Sr, which may be partly a chemical bond, unlike those in the van der Waals crystals of our tests."]}, "run_times": {"this_property": ["r²SCAN+rVV10 single point (6 atoms, 2,048 k-points): 20 s on 4 vCPUs (AMD EPYC).", "r²SCAN+rVV10 single point (6 atoms, 2,048 k-points): 15 s on 16 vCPUs (AMD EPYC).", "r²SCAN+rVV10 single point, 4 runs (6 atoms, 256 k-points, cell with vacuum): from 17 s to 1.8 min (spin-polarised) on 4 vCPUs (AMD EPYC), summing to 4.9 min.", "r²SCAN+rVV10 relaxation in a fixed cell, 6 runs (6 atoms, 256 k-points, spin-polarised, cell with vacuum): from 69 s to 2.9 min (both of those: 6 steps) on 16 vCPUs (AMD EPYC), summing to 9.8 min.", "r²SCAN+rVV10 single point with band energies, 2 runs (6 atoms, 256 k-points, bands at 120 k-points, spin-polarised, cell with vacuum): 44 to 45 s each on 16 vCPUs (AMD EPYC).", "Together these used 3.4 vCPU-hours."]}}